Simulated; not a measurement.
{"formula": "KCu2Sc3Se6", "space_group": "C2/m", "property": "effective masses", "method": {"name": "r²SCAN without spin–orbit coupling or phonons, as the bare bands' conductivity masses, averaged over each edge's carriers at 300 K", "program": "The DFT code and BoltzTraP2 26.3.1", "known_error": "In our tests against HSE06 with spin–orbit coupling, r²SCAN's mean masses were 8% off for the electrons of 12 semiconductors and 13% off for the holes of nine, which were mostly too light."}, "notes": ["A carrier's mass is the harmonic mean over directions.", "The distance to the next band is the least at one k-point, among the states within 0.1 eV of the edge.", "Coordinates of k are in the reciprocal axes of the conventional cell.", "The remaining notes are on the crystal's structure and ground state.", "r²SCAN puts Cu's and Ag's filled d levels too high, so such a compound's gap is typically 0.6 to 1.1 eV too narrow, and can close."], "values": {"electron_mass_mₑ": 0.93, "electron_masses_by_direction_mₑ": {"at 3° from a": 0.49, "along b": 0.97, "at 3° from the normal to the ab plane": 6.6}, "electron_density_of_states_mass_mₑ": 2.3, "effective_density_of_conduction_states_at_300_K_per_cm3": 8.9e+19, "conduction_bottom_at": "zone-boundary point k = (0.5, 0.5, 0)", "distance_to_the_next_conduction_band_eV": 0.41, "hole_mass_mₑ": 0.48, "hole_masses_by_direction_mₑ": {"along b": 0.22, "at 20° from [10−1]": 0.83, "at 10° from [101]": 2.2}, "hole_density_of_states_mass_mₑ": 0.67, "effective_density_of_valence_states_at_300_K_per_cm3": 1.4e+19, "valence_top_at": "Γ", "distance_to_the_next_valence_band_eV": 0.24}, "structure": {"cell": {"a": 16.455, "b": 3.884, "c": 9.844, "beta": 114.31}, "sites": [["K", "2a", 0, 0, 0], ["Cu", "4i", 0.2816, 0, 0.0843], ["Sc", "2c", 0, 0, 0.5], ["Sc", "4i", 0.2827, 0, 0.3617], ["Se", "4i", 0.1427, 0, 0.4339], ["Se", "4i", 0.3014, 0, 0.8546], ["Se", "4i", 0.4262, 0, 0.2954]], "relaxed_in": "r²SCAN", "starting_structure": "a calculated one from the Open Quantum Materials Database"}, "ground_state": {"method": "r²SCAN", "program": "dft", "energy_above_hull_meV_per_atom": 13, "magnetic_order": "none"}, "run_times": {"this_property": ["r²SCAN single point with band energies, 6 runs (12 atoms, 90 k-points): from 12 s (bands at 64 k-points) to 85 s (bands at 320 k-points) on 16 vCPUs (Intel Xeon), summing to 4.2 min.", "BoltzTraP2, band interpolation and Boltzmann transport (12 atoms, 5 bands, 640 irreducible k-points): 24 s on 4 vCPUs (AMD EPYC).", "Together these used 70 vCPU-minutes."]}}